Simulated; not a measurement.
{"material": "amorphous SiO₂/largely crystalline HfO₂ with an oxide layer of 50% Ca and 50% Na", "family": "dipole layers between amorphous silica and largely crystalline hafnia", "design": {"dopant": "Na", "codopant": "Ca", "share": 50}, "added_cations_1e14_per_cm2": {"Ca": 3.63, "Na": 3.63}, "method": "Learned potentials made this structure. NEP89 quenched the two films, and PET-MAD relaxed them, and then, with every mass set to 25 u, melted the middle of the stack at 5000 K, held it at 3200 K for 4.5 ps, cooled it to 1400 K in 9 ps and then to 100 K, and relaxed it. r²SCAN at 500 eV (PAW, Γ point, dipole correction) then relaxed it for up to 12 steps, towards 0.12 eV/Å. Atoms tagged 0 stayed where the potentials put them, and those tagged 2 moved as one body. The undoped stacks' and crystalline oxides' values were calculated beforehand in the DFT code, with the same PAW files. A threshold shift is the vacuum step of a blank, which is the same stack with a layer of HfO₂, less this stack's.", "check_against_measurements": "This method missed its check: for six elements, differences between mean shifts were 0.32 V off, where 0.25 was allowed and predicting no change gives 0.44. That supports a large change's direction, and not its size. The other quantities are unchecked. No measured shift was compared for Ca. No measured shift was compared for Na.", "limits": "There is no silicon channel, gate metal or fixed charge, and the layer was put at the interface by hand. The potentials have no explicit long-range electrostatics. PET-MAD's energies favour large dipoles more than r²SCAN's do, so it probably exaggerates differences between layers. The slab's free faces can set its gap. The melt's height is fixed by an assumed volume for each oxide, which the added thickness mostly repeats.", "note": "This is one small glass. Its step scatters from glass to glass by 0.6 to 1.2 V, depending on the layer, so only the mean of many is a prediction. A state's shares are as the DFT code divides it among the atoms, and another division would give other shares.", "zero_of_the_shifts": "The blank only adds HfO₂ to HfO₂, which should shift nothing, yet its vacuum step lies 0.26 ± 0.05 V from that of the stack with no layer, for an unknown cause. So the zero of these shifts is unsure by about that much, and those from the blank were mostly more negative than the measured ones.", "threshold_shift_of_all_cells_V": {"mean": -1.185, "standard_error": 0.087, "cells": 128, "mean_from_the_stack_with_no_layer": -0.92}, "r2SCAN": {"vacuum_step_hafnia_less_silica_eV": -0.337, "slab_gap_eV": 4.01, "highest_filled_state_shares": {"O": 0.95, "Si": 0.0, "Hf": 0.05, "Na": 0.0, "Ca": 0.0}, "lowest_empty_state_shares": {"O": 0.65, "Si": 0.08, "Hf": 0.15, "Na": 0.03, "Ca": 0.08}, "threshold_shift_V": -0.411, "largest_force_left_eV_per_angstrom": 0.117, "dopants": {"Ca": {"effective_coordination_number": 4.17, "oxygen_bond_angstrom": 2.287, "share_of_its_oxygens_on_Si": 0.67, "share_of_its_oxygens_on_Hf": 0.67}, "Na": {"effective_coordination_number": 4.96, "oxygen_bond_angstrom": 2.434, "share_of_its_oxygens_on_Si": 0.24, "share_of_its_oxygens_on_Hf": 0.86}}, "Si_O_Si_bridges": 40, "oxygens_on_one_Si": 16, "O_O_bonds": 0}, "structure_from_the_learned_potentials": {"cell_angstrom": [10.5, 10.5, 28.0], "elements": "O Si Si O Si Si O O O O O O O O Si Si O Si O O Si O Si O O O O O O O O O Si Si Si Si O Si O O O O O O O O O Si Si Si O O Si O Si Si Si O O Si O Si O O O O O O O O Si O O O O Hf O Hf Hf O O Hf O O Hf O O O O O O O O O Hf O O O O Hf Hf O Hf Hf Hf O O Hf O Hf O O Hf Hf Hf O Hf O Hf Hf O Hf O O O O O O O O O O O O Hf O O Hf O O Hf Hf O O O Na Ca O O Na Ca Na O Ca Ca O O Na", "tags": "00111101010010011110101010000111100000111001111110000100010111100000100121211221211121122222111212121221122221222221121211111112212111122221121211111111111111", "positions_angstrom": [[3.792, 8.636, 7.511], [7.759, 6.128, 5.778], [9.724, 1.117, 9.27], [7.113, 1.03, 15.545], [10.417, 8.773, 8.767], [0.138, 8.218, 11.619], [2.529, 9.743, 5.582], [4.354, 5.058, 9.767], [0.84, 8.974, 7.385], [9.583, 7.388, 8.755], [9.82, 1.981, 7.913], [0.315, 0.647, 5.893], [0.789, 8.699, 10.135], [5.934, 2.507, 5.487], [5.158, 8.145, 8.252], [7.334, 10.345, 16.644], [0.361, 1.147, 14.796], [3.223, 1.069, 8.914], [5.278, 9.705, 12.135], [5.305, 6.587, 7.87], [1.459, 2.274, 10.694], [7.894, 6.068, 7.389], [5.328, 4.087, 10.816], [7.062, 10.428, 5.442], [5.993, 2.966, 9.828], [6.581, 5.103, 5.33], [7.075, 1.338, 7.639], [5.059, 8.904, 5.204], [7.426, 7.683, 5.369], [5.213, 8.417, 9.849], [0.843, 9.334, 12.65], [6.3, 0.386, 9.952], [9.384, 3.662, 10.479], [0.003, 4.905, 5.916], [1.467, 10.311, 6.666], [2.9, 5.617, 5.711], [6.392, 8.9, 7.509], [5.436, 4.038, 5.795], [4.117, 3.6, 11.82], [6.32, 5.0, 11.71], [8.807, 2.153, 10.159], [0.161, 3.307, 5.763], [8.515, 2.015, 5.59], [9.017, 4.19, 11.913], [9.062, 8.166, 11.722], [0.589, 1.014, 10.18], [2.729, 2.398, 9.699], [10.386, 2.619, 15.247], [6.072, 1.611, 8.903], [7.073, 1.446, 6.021], [10.377, 5.223, 7.515], [4.625, 1.343, 8.219], [3.629, 8.592, 5.875], [8.812, 4.822, 9.511], [6.535, 8.962, 5.87], [9.963, 1.967, 6.293], [4.356, 5.309, 8.134], [2.043, 2.022, 12.201], [9.2, 5.596, 5.195], [2.995, 3.168, 12.948], [3.635, 10.449, 10.077], [5.166, 9.922, 10.571], [9.403, 10.074, 8.896], [1.372, 5.433, 5.243], [4.016, 4.548, 5.124], [2.956, 5.472, 7.336], [5.168, 4.098, 7.41], [2.117, 0.875, 7.74], [0.54, 3.6, 10.499], [3.246, 7.139, 5.303], [9.157, 5.873, 8.368], [8.242, 5.97, 13.795], [4.04, 7.408, 22.876], [0.108, 8.85, 18.871], [0.543, 10.222, 22.831], [5.088, 7.989, 17.991], [6.323, 7.628, 14.537], [0.542, 3.602, 21.342], [4.043, 8.854, 21.354], [6.602, 2.447, 12.911], [5.794, 5.017, 20.86], [2.463, 5.376, 18.791], [3.708, 2.528, 14.264], [3.42, 4.773, 17.06], [4.041, 3.602, 21.344], [9.532, 3.421, 14.197], [3.89, 7.74, 16.457], [5.794, 10.267, 20.87], [0.541, 4.968, 22.816], [7.54, 10.222, 22.831], [7.544, 4.969, 22.817], [2.292, 5.016, 20.86], [7.624, 8.794, 19.262], [2.597, 1.711, 17.455], [0.061, 7.897, 17.114], [7.539, 2.164, 22.872], [7.454, 0.877, 17.998], [7.539, 7.409, 22.875], [1.218, 6.554, 17.872], [5.791, 6.264, 22.446], [7.637, 3.951, 13.334], [4.04, 2.162, 22.875], [0.542, 8.856, 21.357], [1.449, 10.085, 14.336], [7.384, 2.743, 16.909], [2.293, 2.487, 21.059], [9.292, 7.741, 21.065], [7.542, 8.855, 21.355], [9.291, 10.268, 20.875], [5.421, 4.683, 18.482], [5.791, 7.741, 21.064], [2.291, 10.268, 20.872], [9.291, 6.263, 22.447], [9.29, 1.02, 22.456], [2.291, 6.264, 22.446], [3.667, 7.299, 13.189], [0.769, 2.484, 17.877], [0.542, 2.164, 22.871], [9.037, 10.162, 18.838], [5.791, 1.017, 22.453], [9.068, 6.71, 16.62], [7.434, 6.3, 15.623], [1.234, 3.322, 15.889], [7.207, 4.235, 15.476], [0.872, 3.944, 19.118], [9.501, 2.546, 16.668], [7.269, 3.777, 18.673], [9.291, 2.489, 21.061], [4.046, 10.22, 22.828], [0.076, 0.99, 18.791], [4.043, 4.968, 22.817], [4.238, 6.354, 19.001], [6.331, 6.258, 17.416], [8.798, 9.602, 16.781], [4.411, 8.24, 14.657], [9.292, 5.016, 20.859], [5.79, 2.488, 21.06], [7.54, 3.603, 21.342], [2.292, 7.742, 21.064], [3.914, 3.698, 19.301], [3.44, 3.017, 16.257], [2.292, 1.019, 22.454], [1.035, 8.749, 15.643], [0.542, 7.408, 22.875], [5.34, 2.934, 17.04], [2.895, 9.072, 11.772], [5.513, 0.89, 13.783], [0.902, 6.818, 11.903], [6.056, 9.378, 16.706], [8.494, 6.355, 19.077], [10.492, 5.349, 13.3], [2.187, 10.199, 18.673], [2.095, 4.449, 13.213], [2.904, 5.903, 11.728], [7.147, 7.3, 12.309], [4.132, 9.154, 19.182], [3.454, 10.044, 14.355], [5.244, 0.908, 19.055]]}, "structure_after_r2SCAN": {"cell_angstrom": [10.5, 10.5, 28.0], "elements": "O Si Si O Si Si O O O O O O O O Si Si O Si O O Si O Si O O O O O O O O O Si Si Si Si O Si O O O O O O O O O Si Si Si O O Si O Si Si Si O O Si O Si O O O O O O O O Si O O O O Hf O Hf Hf O O Hf O O Hf O O O O O O O O O Hf O O O O Hf Hf O Hf Hf Hf O O Hf O Hf O O Hf Hf Hf O Hf O Hf Hf O Hf O O O O O O O O O O O O Hf O O Hf O O Hf Hf O O O Na Ca O O Na Ca Na O Ca Ca O O Na", "tags": "00111101010010011110101010000111100000111001111110000100010111100000100121211221211121122222111212121221122221222221121211111112212111122221121211111111111111", "positions_angstrom": [[3.792, 8.636, 7.511], [7.759, 6.128, 5.778], [9.629, 1.086, 9.234], [6.488, 0.874, 15.402], [10.383, 8.773, 8.752], [-0.166, 8.11, 11.586], [2.529, 9.743, 5.582], [4.248, 5.034, 9.739], [0.84, 8.974, 7.385], [9.572, 7.385, 8.712], [9.82, 1.981, 7.913], [0.315, 0.647, 5.893], [0.647, 8.663, 10.181], [5.934, 2.507, 5.487], [5.158, 8.145, 8.252], [6.59, 10.151, 16.466], [-0.259, 0.904, 14.698], [3.209, 1.097, 8.905], [5.084, 9.693, 12.132], [5.305, 6.587, 7.87], [1.33, 2.26, 10.63], [7.894, 6.068, 7.389], [5.118, 4.044, 10.843], [7.062, 10.428, 5.442], [5.865, 2.956, 9.852], [6.581, 5.103, 5.33], [7.075, 1.338, 7.639], [5.059, 8.904, 5.204], [7.426, 7.683, 5.369], [5.174, 8.419, 9.84], [0.499, 9.178, 12.67], [6.237, 0.362, 9.963], [9.223, 3.623, 10.451], [0.003, 4.905, 5.916], [1.467, 10.311, 6.666], [2.9, 5.617, 5.711], [6.392, 8.9, 7.509], [5.436, 4.038, 5.795], [3.816, 3.694, 11.81], [6.081, 5.006, 11.712], [8.663, 2.106, 10.084], [0.161, 3.307, 5.763], [8.515, 2.015, 5.59], [8.735, 4.102, 11.86], [8.751, 8.123, 11.601], [0.485, 0.978, 10.141], [2.631, 2.402, 9.673], [9.774, 2.368, 15.166], [6.06, 1.607, 8.927], [7.073, 1.446, 6.021], [10.377, 5.223, 7.515], [4.625, 1.343, 8.219], [3.629, 8.592, 5.875], [8.744, 4.807, 9.468], [6.535, 8.962, 5.87], [9.963, 1.967, 6.293], [4.356, 5.309, 8.134], [1.858, 2.001, 12.144], [9.2, 5.596, 5.195], [2.701, 3.195, 12.924], [3.567, 10.462, 10.056], [5.077, 9.91, 10.569], [9.337, 10.051, 8.817], [1.372, 5.433, 5.243], [4.016, 4.548, 5.124], [2.956, 5.472, 7.336], [5.168, 4.098, 7.41], [2.117, 0.875, 7.74], [0.375, 3.56, 10.473], [3.246, 7.139, 5.303], [9.157, 5.873, 8.368], [7.837, 5.819, 13.818], [3.127, 7.114, 22.697], [-0.771, 8.524, 18.792], [-0.371, 9.928, 22.652], [4.483, 7.755, 17.989], [5.855, 7.43, 14.495], [-0.371, 3.308, 21.162], [3.129, 8.56, 21.175], [6.117, 2.434, 12.664], [4.881, 4.723, 20.68], [1.693, 5.124, 18.633], [3.336, 2.515, 14.246], [2.693, 4.526, 16.921], [3.128, 3.307, 21.164], [9.043, 3.246, 14.096], [3.377, 7.458, 16.355], [4.881, 9.973, 20.69], [-0.372, 4.674, 22.637], [6.626, 9.927, 22.652], [6.631, 4.674, 22.637], [1.379, 4.722, 20.681], [6.628, 8.513, 19.022], [1.913, 1.377, 17.368], [-0.673, 7.667, 17.009], [6.626, 1.87, 22.693], [6.688, 0.638, 17.851], [6.626, 7.114, 22.696], [0.528, 6.348, 17.682], [4.878, 5.97, 22.267], [7.242, 3.848, 13.217], [3.126, 1.868, 22.695], [-0.371, 8.561, 21.177], [0.967, 9.91, 14.387], [6.71, 2.548, 16.841], [1.379, 2.193, 20.88], [8.379, 7.447, 20.886], [6.628, 8.561, 21.176], [8.377, 9.974, 20.696], [4.656, 4.44, 18.414], [4.878, 7.447, 20.884], [1.378, 9.974, 20.693], [8.378, 5.968, 22.267], [8.377, 0.726, 22.276], [1.378, 5.969, 22.267], [3.255, 7.412, 13.126], [0.071, 2.141, 17.781], [-0.372, 1.87, 22.692], [8.182, 9.871, 18.687], [4.878, 0.722, 22.274], [8.384, 6.41, 16.62], [6.796, 6.03, 15.574], [0.614, 3.048, 15.826], [6.615, 3.98, 15.335], [0.043, 3.676, 18.913], [8.83, 2.289, 16.54], [6.529, 3.511, 18.636], [8.377, 2.195, 20.882], [3.132, 9.926, 22.649], [-0.762, 0.66, 18.612], [3.129, 4.673, 22.638], [3.465, 6.11, 18.858], [5.66, 5.956, 17.358], [8.006, 9.327, 16.627], [4.0, 8.21, 14.71], [8.379, 4.722, 20.68], [4.876, 2.194, 20.881], [6.627, 3.309, 21.163], [1.379, 7.448, 20.885], [3.069, 3.434, 19.118], [2.776, 2.75, 16.214], [1.378, 0.724, 22.275], [0.418, 8.604, 15.67], [-0.372, 7.114, 22.696], [4.675, 2.709, 16.964], [2.614, 9.278, 11.817], [5.018, 0.908, 13.67], [0.476, 6.655, 11.862], [5.252, 9.256, 16.49], [7.744, 6.015, 18.903], [10.129, 5.227, 13.363], [1.372, 9.82, 18.474], [1.766, 4.441, 13.201], [2.566, 5.943, 11.731], [6.854, 7.27, 12.338], [3.29, 8.853, 19.006], [2.962, 10.011, 14.398], [4.32, 0.653, 18.847]]}, "run_times": ["melt and quench of 2 cells with the learned potential PET-MAD, 64 runs (158 atoms): 2,185 to 5,118 s each on 4 vCPUs (AMD EPYC, Intel Xeon).", "r²SCAN relaxation, 128 runs (158 atoms): 114 to 1,376 s each on 16 vCPUs (AMD EPYC, Intel Xeon).", "HSE06 single point, 4 runs (158 atoms): 381 to 628 s each on 16 vCPUs (AMD EPYC)."]}